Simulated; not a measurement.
{"formula": "Na3Y3TcO8", "space_group": "R-3m", "property": "magnetic ground state among collinear orders", "method": {"name": "r²SCAN", "program": "dft", "known_error": "On insulators without a U in our tests, it told rightly whether a magnet has a net moment or is an antiferromagnet in 124 of 135, missed measured ordered moments by 0.4 μB on average, and gave an order to 9 of 22 that really have none. Its competing phases and elements may have used any of our builds. Put on one zero, their energies agreed within 0.13 meV per atom in nine of ten, but about one magnetic run in fifty ended in another state."}, "notes": ["The moments are spins alone, and a site's is that within a sphere whose radius is about 0.4 of its atom's shortest bond. That holds only a third to three quarters of a 4d or 5d ion's spin.", "A label such as O2 counts that element's sites, in the structure's order."], "caution": "Some of these results are doubtful; see the notes after them.", "values": {"magnetic_order": "antiferromagnetic", "kind_of_order_is_decided_in_this_method": true, "net_moment_μB_per_formula_unit": 0.0, "site_moments_μB": {"Tc": [1.78, -1.78], "O2": [0.07, -0.07]}, "list_of_orders": [{"order": "the ground state's order (spins opposed in 2/3 of the Tc–Tc pairs at 6.67 Å)", "energy_meV_per_magnetic_atom": -4.9}, {"order": "spins opposed in half of the Tc–Tc pairs at 6.67 Å", "energy_meV_per_magnetic_atom": -4.5}, {"order": "parallel spins", "energy_meV_per_magnetic_atom": 0}, {"order": "no moments", "energy_meV_per_magnetic_atom": 1702}]}, "structure": {"cell": {"a": 6.666, "c": 16.382}, "sites": [["Na", "9d", 0.5, 0, 0.5], ["Y", "9e", 0.5, 0, 0], ["Tc", "3a", 0, 0, 0], ["O", "6c", 0, 0, 0.2628], ["O", "18h", 0.1518, 0.8482, 0.0665]], "relaxed_in": "r²SCAN", "starting_structure": "a calculated one from the Alexandria database"}, "ground_state": {"method": "r²SCAN", "program": "dft", "energy_above_hull_meV_per_atom": 59}, "notes_on_the_results": {"notes": ["By their coarse meshes of k-points, the list's energies can be several meV off.", "Spins are opposed in 2/3 of the Tc–Tc pairs at 6.67 Å and in none at 9.44 Å. The spins form alternating (012) layers, 4.7 Å apart. With its spins parallel, the net moment is 3.00 μB per formula unit, which counts the spin outside the spheres too.", "This is the lowest state found from five collinear starts. The list's distances and energies, per Tc, are from rougher runs with fewer k-points, on the structure relaxed from parallel spins. With the full k-points, and relaxed only where that promised a gain, this state lies 4.9 meV per Tc below parallel spins. Relaxing this order promised next to no gain, so its structure is the one to which the parallel start relaxed. In the list, the state at +1702 is a metal.", "Without a U, the gap in r²SCAN of a compound with moments on an open d shell can be several times too narrow."]}}